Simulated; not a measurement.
{"formula": "BaMnGeS4", "space_group": "Fdd2", "property": "relaxed structure and formation energy", "method": {"name": "r²SCAN+rVV10", "program": "dft"}, "notes": ["A learned potential took the relaxation's first steps, and DFT finished it. No distortion of lower symmetry was looked for, except any that an order of spins or orbitals brings, so the crystal may be unstable against one.", "The hull is built from a list of measured and predicted phases of these elements, in the same method. Most of those were relaxed by a learned potential and then loosely by DFT, which in a few left the potential's cell as it was.", "In our tests the cohesive energies of 22 transition metals missed by 0.4 eV per atom on average, and a compound carries its elements' errors in proportion.", "A label such as Ba1 counts that element's sites, in the structure's order.", "Our list of phases has no other structure of this formula, so none was compared.", "Without a U, the gap in r²SCAN+rVV10 of a compound with moments on an open d shell can be several times too narrow.", "r²SCAN+rVV10 can choose the wrong magnetic order, or give one to a crystal that really has none."], "values": {"formation_energy_eV_per_atom": -1.287, "energy_above_hull_meV_per_atom": 0, "cohesive_energy_eV_per_atom": 4.44, "band_gap_eV": 2.14, "gap_is_direct": true, "least_direct_gap_eV": 2.14, "density_g_per_cm3": 3.63, "volume_Å3_per_atom": 25.67, "magnetic_order": "antiferromagnetic", "kind_of_order_is_decided_in_this_method": true, "net_moment_μB_per_formula_unit": 0.0, "dimensions_of_bonding": 3, "is_polar": true, "nearest_neighbours_Å": {"Ge–S": 2.2, "Mn–S": 2.37, "Ba–S": 3.2}, "neighbours": {"Ba1, Ba2 and Ba3": "8 S at 3.20 to 3.28 Å", "Mn1 and Mn2": "4 S at 2.37 to 2.46 Å [MnS₄, with angles of 90 to 129°]", "Ge1 and Ge2": "4 S at 2.20 to 2.23 Å [GeS₄ tetrahedron, angles 102 to 118°]", "S1, S2, S3, S4, S5, S6, S7 and S8": "1 Ge at 2.20 to 2.23 Å, 1 Mn at 2.37 to 2.46 Å (Ge–S–Mn 83 to 118°) and 2 Ba at 3.20 to 3.28 Å"}, "shortest_distances_of_other_pairs_Å": {"Mn–Ge": 3.11, "Ba–Ge": 3.97}, "lowest_mixture_of_other_formulas": [{"formula": "BaGeS3", "space_group": "P2_1/c", "share_of_atoms": 0.714, "formation_energy_eV_per_atom": -1.35, "structure_is_from": "the Materials Project"}, {"formula": "MnS", "space_group": "F-43m", "share_of_atoms": 0.286, "formation_energy_eV_per_atom": -1.103, "structure_is_from": "the Materials Project"}], "energy_above_that_mixture_meV_per_atom": -8}, "structure": {"cell": {"a": 21.155, "b": 21.721, "c": 12.515}, "sites": [["Ba", "8a", 0, 0, 0], ["Ba", "8a", 0, 0, 0.4917], ["Ba", "16b", 0.0029, 0.2487, 0.9958], ["Mn", "16b", 0.0757, 0.3743, 0.2852], ["Mn", "16b", 0.1112, 0.3764, 0.7528], ["Ge", "16b", 0.0684, 0.1252, 0.2069], ["Ge", "16b", 0.1114, 0.1252, 0.7479], ["S", "16b", 0.0264, 0.3749, 0.6293], ["S", "16b", 0.0309, 0.1239, 0.8602], ["S", "16b", 0.049, 0.1265, 0.38], ["S", "16b", 0.0521, 0.3753, 0.0999], ["S", "16b", 0.1181, 0.0459, 0.6355], ["S", "16b", 0.1174, 0.2056, 0.6379], ["S", "16b", 0.1199, 0.0446, 0.1399], ["S", "16b", 0.1204, 0.2047, 0.1376]], "relaxed_in": "r²SCAN+rVV10", "before_relaxation": {"source": "a guess, made by putting other elements into another crystal's structure, and relaxing or resizing it with learned potentials", "space_group": "Fdd2", "cell": {"a": 21.39, "b": 22.067, "c": 12.625}, "sites": [["Ba", "8a", 0, 0, 0], ["Ba", "8a", 0, 0, 0.4909], ["Ba", "16b", 0.003, 0.249, 0.9958], ["Mn", "16b", 0.0756, 0.3742, 0.2824], ["Mn", "16b", 0.1096, 0.3762, 0.7505], ["Ge", "16b", 0.069, 0.1249, 0.206], ["Ge", "16b", 0.111, 0.1253, 0.7457], ["S", "16b", 0.0248, 0.3749, 0.6276], ["S", "16b", 0.0309, 0.1242, 0.8569], ["S", "16b", 0.0506, 0.1262, 0.3784], ["S", "16b", 0.053, 0.3754, 0.0966], ["S", "16b", 0.1183, 0.0475, 0.6336], ["S", "16b", 0.118, 0.2041, 0.6355], ["S", "16b", 0.1204, 0.0458, 0.1386], ["S", "16b", 0.1209, 0.203, 0.1367]]}}, "notes_on_the_results": {"notes": ["Through its 8 S, each Ba shares edges with 2 Ba, 2 Mn and 2 Ge, and corners with 4 Ba, 4 Mn and 4 Ge. Through its 4 S, each Mn shares edges with 2 Ba and 1 Ge, and corners with 4 Ba and 2 Ge. Through its 4 S, each Ge shares edges with 2 Ba and 1 Mn, and corners with 4 Ba and 2 Mn.", "The formation energy is relative to bcc Ba, antiferromagnetic δ-Mn (lower in r²SCAN+rVV10 than its usual form), diamond Ge and orthorhombic S₈.", "The MnS in the mixture lies 13 meV per atom below its usual form, which is in space group Fm-3m (COD 9008675).", "The relaxed crystal is itself among the listed phases, one built by analogy with a form of BaCdGeS₄.", "The band gap is direct, at Γ."], "on_the_method": {"known_error": "On compounds with a large volume per atom in our tests, it missed measured formation enthalpies by 0.06 eV per atom and volumes by 1.7% on average. Its competing phases and elements may have used any of our builds. Put on one zero, their energies agreed within 0.13 meV per atom in nine of ten, but about one magnetic run in fifty ended in another state."}}, "run_times": {"relaxation_and_ground_state": ["The learned potential PET-OMat, first guess at the structure, which DFT may not use (56 atoms): 9 s on 4 vCPUs (Intel Xeon).", "r²SCAN+rVV10 single point, 50 runs (spin-polarised): from 17 s (56 atoms, 2×2×2 k-mesh, light settings) to 1.9 min (56 atoms, 3×3×3 k-mesh) on 16 vCPUs, summing to 28 min.", "r²SCAN+rVV10 relaxation (56 atoms, 2×2×2 k-mesh, spin-polarised, 5 steps): 54 s on 16 vCPUs (AMD EPYC).", "r²SCAN+rVV10 single point with band energies, 2 runs (56 atoms, 3×3×3 k-mesh, spin-polarised): 99 s (bands at 5 k-points) and 3.9 min (bands at 49 k-points) on 16 vCPUs.", "Together these used 9.2 vCPU-hours."]}}